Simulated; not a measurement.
{"formula": "AgAlSe2", "space_group": "I-42d", "property": "relaxed structure and ground state", "method": {"name": "r²SCAN+D3", "program": "dft", "in_general": "The crystal is relaxed with density functional theory in a plane-wave PAW code, using r²SCAN+D3, with spin. That is r²SCAN, a meta-GGA functional, with the D3(BJ) correction for dispersion forces. DFT starts from a learned potential's guess (PET-MAD or PET-OMat) where that lies near the starting structure, and from the starting structure too where the guess goes far. A few collinear magnetic orders are tried wherever a moment survives, and the relaxation keeps the starting symmetry unless such an order lowers it. All this is at 0 K, for perfectly ordered crystals, without zero-point energy, spin–orbit coupling or a Hubbard U. D3 adds an attraction between pairs of atoms, whose strength goes by their elements and their numbers of neighbours. It is used with Becke–Johnson damping and without its three-body term. D4 has one, but its pair terms differ too, since they depend on charges and have other fitted numbers. In the binding between layers, chains or molecules, that difference outweighed the triples in about half of 38 crystals that we compared. For some elements the pairs' strength can change abruptly with the number of neighbours, which put steps of up to 75 meV per atom in the energies of their measured crystals as we scaled the cells. Such steps turned up with Cr, Mn, Fe, Co, Ni, Ge, Mo, Tc, Ru, Pd, In, Sn, W, Re, Tl and Pb, though seldom with some of them."}, "values": {"volume_Å3_per_atom": 24.2, "density_g_per_cm3": 5.02, "formation_energy_eV_per_atom": -0.715, "band_gap_eV": 1.84, "least_direct_gap_eV": 1.84, "magnetic_order": "none"}, "structure": {"cell": {"a": 5.972, "c": 10.854}, "sites": [["Ag", "4a", 0, 0, 0], ["Al", "4b", 0, 0, 0.5], ["Se", "8d", 0.2866, 0.25, 0.125]], "relaxed_in": "r²SCAN+D3", "starting_structure": "a measured one from the Crystallography Open Database", "before_relaxation": {"space_group": "I-42d", "cell": {"a": 5.956, "c": 10.75}, "sites": [["Ag", "4a", 0, 0, 0], ["Al", "4b", 0, 0, 0.5], ["Se", "8d", 0.27, 0.25, 0.125]]}}, "measured": ["Measured at an unlisted temperature: a = 5.956 Å and c = 10.750 Å (Hahn et al., Zeitschrift für anorganische und allgemeine Chemie, 1953; COD 1509160). The relaxed volume is 1.5% larger. In the measured cell, the relaxed fractional coordinates put every atom within 0.10 Å of its measured place."], "notes_on_the_results": {"notes": ["Relaxed AgAlSe₂: space group I-42d, 8 atoms in the primitive cell, 24.20 Å³ per atom, 5.02 g/cm³", "Neighbours: Ag has 4 Se at 2.65 Å [AgSe₄ tetrahedron, angles 105 to 118°]. Al has 4 Se at 2.39 Å [AlSe₄ tetrahedron]. Se has 2 Al at 2.39 Å (115° apart) and 2 Ag at 2.65 Å.", "Formation energy: −0.715 eV per atom, from fcc Ag (space group Fm-3m), fcc Al (space group Fm-3m) and trigonal Se (space group P3_121).", "Magnetism: no moments survive from a start with parallel spins.", "Band gap (r²SCAN+D3): 1.84 eV, direct, at Γ."]}, "run_times": {"this_calculation": ["r²SCAN+D3 single point, 2 runs (8 atoms): 8 s (75 k-points, spin-polarised) and 9 s (200 k-points) on 4 vCPUs (AMD EPYC).", "r²SCAN+D3 relaxation (8 atoms, 75 k-points, 5 steps): 10 s on 4 vCPUs (AMD EPYC).", "r²SCAN+D3 single point with band energies, 2 runs (8 atoms, 75 k-points): 5 s (bands at 3 k-points) and 10 s (bands at 49 k-points) on 4 vCPUs (AMD EPYC).", "s-dftd3, D3 dispersion energies at several volumes (8 atoms): 2 s on 4 vCPUs (Intel Xeon).", "Together these used 2.9 vCPU-minutes."]}}